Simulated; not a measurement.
{"formula": "Tl2TbBiSe4", "space_group": "P2/m", "property": "effective masses", "method": {"name": "r²SCAN+rVV10 without spin–orbit coupling or phonons, as the bare bands' conductivity masses, averaged over each edge's carriers at 300 K", "program": "Our DFT code and BoltzTraP2 26.3.1", "known_error": "We have no test with 4f electrons in the core, and in our tests on two lead chalcogenides, of whose gaps spin–orbit coupling takes much, masses without it were about four times the measured ones or more."}, "notes": ["A carrier's mass is the harmonic mean over directions.", "The distance to the next band is the least at one k-point, among the states within 0.1 eV of the edge.", "Spin–orbit coupling on its heavy atoms can change the masses markedly.", "Real 4f levels, which are left out, can lie within the gap, and then take the place of a band edge.", "Coordinates of k are in the reciprocal axes of the conventional cell.", "The remaining notes are on the crystal's structure and ground state.", "Tb is calculated as trivalent, with its 4f electrons held in the core, so their moment and levels are left out. Its PAW file is pslibrary's, regenerated with an added f projector that was set by agreement with VASP.", "Without spin–orbit coupling, the gap in r²SCAN+rVV10 of a compound of Pb, Bi or Po can be far wider than the real one, as it is in PbTe and Bi₂Te₃."], "caution": "Some of these results are doubtful; see the notes after them.", "values": {"electron_mass_mₑ": 0.24, "electron_masses_by_direction_mₑ": {"at 3° from [101]": 0.15, "along b": 0.2, "at 9° from [10−1]": 0.83}, "electron_density_of_states_mass_mₑ": 0.29, "effective_density_of_conduction_states_at_300_K_per_cm3": 3.9e+18, "conduction_bottom_at": "zone-boundary point k = (0.5, 0.5, −0.5)", "distance_to_the_next_conduction_band_eV": 0.44, "hole_mass_mₑ": 0.36, "hole_masses_by_direction_mₑ": {"at 7° from the normal to the ab plane": 0.24, "across that direction": 0.49}, "hole_density_of_states_mass_mₑ": 0.37, "effective_density_of_valence_states_at_300_K_per_cm3": 5.6e+18, "valence_top_at": "zone-boundary point k = (0, 0, 0.5)", "distance_to_the_next_valence_band_eV": 1.05}, "structure": {"cell": {"a": 7.298, "b": 4.191, "c": 7.995, "beta": 107.59}, "sites": [["Tl", "1a", 0, 0, 0], ["Tl", "1e", 0.5, 0.5, 0], ["Tb", "1f", 0, 0.5, 0.5], ["Bi", "1g", 0.5, 0, 0.5], ["Se", "2m", 0.2306, 0, 0.7094], ["Se", "2n", 0.2555, 0.5, 0.2861]], "relaxed_in": "r²SCAN+rVV10", "starting_structure": "a calculated one from the Alexandria database"}, "ground_state": {"method": "r²SCAN+rVV10", "program": "our DFT code", "energy_above_hull_meV_per_atom": 3, "magnetic_order_without_4f_moments": "none"}, "notes_on_the_results": {"notes": ["Spin–orbit coupling, which is left out, may take much of so narrow a gap or invert it, which would make these masses false.", "The remaining notes are on the crystal's structure and ground state.", "A further run in VASP shows that spin–orbit coupling may open, close or invert a gap in the ground state."]}, "run_times": {"this_property": ["Our DFT code, r²SCAN+rVV10 single point with band energies (8 atoms, 36 k-points, bands at 72 k-points): 9 s on 4 vCPUs (AMD EPYC).", "Our DFT code, r²SCAN+rVV10 single point with band energies, 4 runs (8 atoms, 36 k-points): from 6 s (bands at 263 k-points) to 15 s (bands at 277 k-points) on 16 vCPUs, summing to 41 s.", "BoltzTraP2, band interpolation and Boltzmann transport (8 atoms, 3 bands, 572 irreducible k-points): 5 s on 4 vCPUs (Intel Xeon).", "Together these used 12 vCPU-minutes."]}}